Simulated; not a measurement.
{"formula": "CaPd6Si4", "space_group": "P-6m2", "property": "electric field gradients and quadrupole couplings", "method": {"name": "r²SCAN", "program": "our DFT code", "known_error": "In our tests on 74 crystals, 83 quadrupole couplings of various elements lay typically 10% from the measured ones, and within 25% four times in five, though small ones can be far off."}, "notes": ["The gradients are for atoms at rest. Vzz is the tensor's principal value of largest size. A coupling is the size of eQVzz/h, for the isotope's tabulated quadrupole moment Q (Stone, IAEA, INDC(NDS)-0833, 2021). A site's number counts its element's sites in the structure's order."], "caution": "Some of these results are doubtful; see the notes after them.", "structure": {"cell": {"a": 7.125, "c": 3.837}, "sites": [["Ca", "1a", 0, 0, 0], ["Pd", "3j", 0.5341, 0.4659, 0], ["Pd", "3k", 0.1992, 0.8008, 0.5], ["Si", "1c", "1/3", "2/3", 0], ["Si", "3k", 0.8068, 0.1932, 0.5]], "relaxed_in": "r²SCAN", "starting_structure": "a calculated one from the Alexandria database"}, "values": {"sites": {"Ca": {"Vzz_1e21_V_per_m2": -1.47, "asymmetry": 0.0, "Vzz_axis": "along c", "isotope": "43Ca", "quadrupole_coupling_size_MHz": 1.45, "highest_NQR_line_MHz": 0.311}, "Pd1": {"Vzz_1e21_V_per_m2": -2.02, "asymmetry": 0.33, "isotope": "105Pd", "quadrupole_coupling_size_MHz": 32.3, "highest_NQR_line_MHz": 9.49}, "Pd2": {"Vzz_1e21_V_per_m2": -4.3, "asymmetry": 0.54, "isotope": "105Pd", "quadrupole_coupling_size_MHz": 68.6, "highest_NQR_line_MHz": 19.6}, "Si1": {"Vzz_1e21_V_per_m2": -0.35, "asymmetry": 0.0}, "Si2": {"Vzz_1e21_V_per_m2": 2.57, "asymmetry": 0.97}}}, "ground_state": {"method": "r²SCAN", "program": "our DFT code", "energy_above_hull_meV_per_atom": 0, "magnetic_order": "none"}, "notes_on_the_results": {"notes": ["The gradient at Pd1 and Pd2 is what is left of large parts that cancel. In our repeats of gradients over 0.3 × 10²¹ V/m² that passed our other checks, our DFT code's and VASP's sizes differed by over a quarter at 3 of 36 sites of Pd and 12 of 55 of Pt.", "At Pd1, Pd2, Si1 and Si2, a coarser mesh of k-points may change the gradient by up to a quarter, or by 0.04 × 10²¹ V/m² where it is small.", "Where the asymmetry is near 1, Vzz's sign and axis say little."]}, "run_times": {"this_property": ["Our DFT code, r²SCAN single point with electric field gradients, 2 runs (11 atoms): 22 s (637 k-points) and 37 s (1,377 k-points) on 4 vCPUs (AMD EPYC)."]}}